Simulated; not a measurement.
{"formula": "NiVBr6", "space_group": "P-31m", "property": "refractive index and optical absorption", "method": {"name": "r²SCAN+U+rVV10 by independent particles, moved to HSE06's gap, without excitons, local fields, phonons or spin–orbit coupling", "program": "dft", "known_error": "We have no test on magnets, and in our tests on 54 other crystals with direct gaps over 1.2 eV, it missed the refractive index measured below the gap by 3% on average."}, "notes": ["HSE06 can hold up moments and open a false gap in a compound that is really a metal, as many with one d electron or a mixed valence are.", "The onsets share the error of HSE06's gap. In our tests on 44 magnetic insulators of 3d metals, HSE06 missed the measured gap, mostly an edge of absorption, by 0.7 eV on average, and was usually too wide.", "The remaining notes are on the crystal's structure and ground state.", "In our tests on five chlorides and bromides, the gap in r²SCAN with a U was up to 1.5 eV too narrow.", "r²SCAN+U+rVV10 can choose the wrong magnetic order, or give one to a crystal that really has none."], "caution": "Some of these results are doubtful; see the notes after them.", "structure": {"cell": {"a": 6.408, "c": 6.108}, "sites": [["Ni", "1a", 0, 0, 0], ["V", "1b", 0, 0, 0.5], ["Br", "6k", 0.3104, 0, 0.2571]], "relaxed_in": "r²SCAN+U+rVV10 (U = 2.4 eV on Ni and 1 eV on V)", "starting_structure": "a calculated one from the Open Quantum Materials Database"}, "values": {"refractive_index_at_long_wavelengths": 2.45, "electronic_permittivity": 6.02, "refractive_index_at_589_nm": 1.4, "refractive_index_at_589_nm_by_polarisation": {"across c": 1.82, "along c": 0.57}, "birefringence_at_long_wavelengths": 0.276, "birefringence_at_589_nm": 1.256, "abbe_number": null, "onset_of_direct_absorption_at_1_per_μm_eV": 1.65, "onset_above_band_gap_eV": 0.22, "onset_of_direct_absorption_at_10_per_μm_eV": 1.79, "direct_absorption_at_589_nm_per_μm": 36, "efficiency_of_an_ideal_solar_cell_0.5_μm_thick_by_direct_absorption_percent": 24.6}, "ground_state": {"method": "r²SCAN+U+rVV10", "program": "dft", "energy_above_hull_meV_per_atom": 72, "magnetic_order": "ferromagnetic"}, "notes_on_the_results": {"notes": ["Every transition is moved up by 0.84 eV, which makes the least direct gap 1.65 eV, as in HSE06. The band gap in HSE06 is 1.43 eV, and without phonons nothing is absorbed between the two.", "The transition across r²SCAN+U+rVV10's least direct gap, at M, is forbidden or nearly so: its Kane energy 2|p|²/m is under 0.01 eV. The first transition at that point whose mean Kane energy is 1 eV or more lies 2.37 eV higher.", "Up to 9 eV, the mean ε₂, smoothed by 0.1 eV, has peaks of 10 at 2.0 eV, 4.5 at 4.4 eV and 4.4 at 5.7 eV.", "Light of 589 nm lies above the direct gap, so the index there is the real part of a complex one, which we haven't tested and which can change fast with the wavelength. The mean index doesn't rise from 656 nm to 486, where it is 3.75 and 1.74, so it has no Abbe number.", "The mean indices, the absorption, its onsets and the efficiency are from n and k averaged over the three principal polarisations, whose permittivities are the eigenvalues of the complex tensor. The electronic permittivity is the mean of those eigenvalues in the static limit, and so needn't be the mean index squared. At 589 nm the three polarisations have indices of 0.57, 1.82 and 1.82, and coefficients 4πk/λ of 68, 20 and 20 per μm. Where the polarisations differ much, a real film or powder can be far from their mean, depending on its grains' size and orientation. For the first polarisation, ε₁ is negative, and a flat face would reflect 82% of the light, so the coefficient says how fast light dies away inside the crystal, and not how much of a beam is absorbed. Strong transitions at lower photon energies push at least one polarisation's ε₁ near or below zero there. Local fields and those transitions' lifetimes would move and weaken that resonance, so the values at this wavelength are only rough.", "Sunlight (AM1.5G) offers 31.6 mA/cm² above the band gap of 1.43 eV, of which a film 500 nm thick on a mirror, with no reflection at its front, absorbs 23.8 by direct transitions. With only the radiative loss of a perfect absorber with that gap, a film's efficiency would be 24.6%. That is as uncertain as the absorption near the edge.", "The shift exceeds the gap that it corrects, so the strength of the absorption near the edge is uncertain. Where that absorption is strong, the index is uncertain too, even at long wavelengths. In a magnet one shift for all transitions is crude, and those within an ion's own shell, which colour many such crystals, are missing. Local fields would lower the index and the absorption most for light polarised perpendicular to its chains."]}, "run_times": {"this_property": ["HSE06 single point with band energies (8 atoms, 4×4×4 k-mesh, bands at 4 k-points, spin-polarised): 94 s on 16 vCPUs (Intel Xeon).", "r²SCAN+U+rVV10 single point with independent-particle optics (8 atoms, 6×6×6 k-mesh, 88 bands, k·p interpolation between the k-points, spin-polarised): 93 s on 4 vCPUs (Intel Xeon).", "r²SCAN+U+rVV10 single point with independent-particle optics (8 atoms, 6×6×6 k-mesh, 1 k-point for the optics, 23 empty bands, spin-polarised): 71 s on 4 vCPUs (Intel Xeon).", "Together these used 36 vCPU-minutes."]}}